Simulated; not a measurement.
{"formula": "Bi4V2O11", "space_group": "Cm", "property": "point defect", "of": {"defect": "Fe on V's site", "site_is_one_of": [["V", "2a", 0.0725, 0, 0.5125], ["V", "2a", 0.502, 0, 0.9422]]}, "method": {"name": "r²SCAN supercell at one k-point, searched from several starting structures in PBEsol, corrected for its size, and set against HSE06's band edges", "program": "VASP 6.6.1, with our DFT code for the band edges and the permittivity, and pydefect 0.10.1 for the correction", "known_error": "Twenty-nine levels of Ti to Cu, nearly all in tetrahedral semiconductors, were 0.2 eV from measured ones on average, but both in gaps of over 3.5 eV were 0.8 too high; formation energies were 0.5 eV off for Schottky and Frenkel pairs, nearly all in halides, and a like calculation of neutral oxygen vacancies was 0.8 eV off."}, "notes": ["Charges from +3 to −4 were calculated, in a supercell of 68 atoms whose images lie 9.9 Å apart. There, at one mean-value k-point, away from Γ, VASP relaxed 40 defect structures with PBEsol, and then, with r²SCAN, the best at each charge that the defect held. A relaxation stops, often at its first step in the second functional, once it is predicted to gain under 4 meV more in the first or 8 meV in the second, and that gain is counted. One that runs out of steps may have up to 50 meV left. The size correction (after Kumagai and Oba) uses a static permittivity of 29 to 44 by axis.", "The band edges are HSE06's, by our DFT code, 3.7 eV apart. Aligned by the mean electrostatic potential, HSE06's valence-band top lies 0.49 eV below r²SCAN's, and its conduction-band bottom 0.40 eV above r²SCAN's, whose gap is 2.80 eV with the supercell's settings. These values leave out spin–orbit coupling, which narrows the ground state's gap by 0.18 eV. Unless it is said below, a deep level stays put while those edges move, so its depth changes by that edge's shift.", "Only the nearest neighbours are listed, so longer bonds may be left out.", "The remaining notes are on the crystal's structure and ground state.", "With spin–orbit coupling a gap in r²SCAN is usually too narrow, so it needn't be nearer the real one than the gap without."], "caution": "Some of these results are doubtful; see the notes after them.", "structure": {"cell": {"a": 5.68, "b": 15.153, "c": 5.63, "beta": 92.21}, "sites": [["Bi", "4b", 0, 0.1612, 0], ["Bi", "4b", 0.0706, 0.3238, 0.4774], ["V", "2a", 0.0725, 0, 0.5125], ["V", "2a", 0.502, 0, 0.9422], ["O", "2a", 0.2795, 0, 0.119], ["O", "2a", 0.3731, 0, 0.6435], ["O", "2a", 0.9185, 0, 0.7546], ["O", "4b", 0.132, 0.3988, -0.0022], ["O", "4b", 0.3007, 0.2471, 0.2246], ["O", "4b", 0.3202, 0.2501, 0.7071], ["O", "4b", 0.4914, 0.4023, 0.3817]], "relaxed_in": "r²SCAN", "starting_structure": "a calculated one from the Alexandria database"}, "values": {"stable_charges": null, "transition_levels": null, "formation_energy_with_fermi_level_at_valence_band_top_eV": null, "formation_energy_with_fermi_level_in_mid_gap_eV": null}, "ground_state": {"method": "r²SCAN", "program": "our DFT code", "energy_above_hull_meV_per_atom": 17, "magnetic_order": "none"}, "notes_on_the_results": {"notes": ["The perfect crystal gains by a distortion that a defect or a carrier set off in another calculation, so it is probably unstable at 0 K, and these numbers are for the undistorted form.", "The defect's levels aren't settled, since at a charge of −1, −3 and −4 the whole cell rearranged. Started from the same rearrangement, the perfect supercell gains nothing that matters in PBEsol, so the rearrangement is the defect's own, and reaches too far for this cell.", "The study goes on without counting those runs of the defect, so none of the numbers below is settled. That leaves no calculated state at a charge of −4, though one there may be stable. It may lie far lower, so any formation energy below may be far too high, and any charge beyond those that were calculated is a guess. As the Fermi level rises through the gap, the defect's charge goes from +3 to +2, then 0, then −2. (+3/+2) lies 0.56 eV above the valence-band top and 3.14 eV below the conduction-band bottom. (+2/0) lies 1.08 eV above the valence-band top and 2.61 eV below the conduction-band bottom. It takes more than one electron at once (negative U), and there the charge +1 lies 0.39 eV higher. (0/−2) lies 1.56 eV above the valence-band top and 2.13 eV below the conduction-band bottom. It takes more than one electron at once (negative U), and there the charge −1 lies 1.51 eV higher.", "At a charge of −2, with five unpaired electrons and 83% of the atoms' spin on one Fe, it has 4 O at 1.88 to 2.00 Å, where V had 4 O at 1.64 to 1.81 Å, and lies 0.3 Å off the site, and 3 O atoms have moved 0.8 to 1.0 Å off their sites. At a charge of 0, with three unpaired electrons and 83% of the atoms' spin on one Fe, it has 5 O at 1.65 to 1.96 Å, where V had 4 O at 1.64 to 1.81 Å, and lies 0.6 Å off the site, and 2 O atoms have moved 0.9 to 1.1 Å off their sites. At a charge of +2, with three unpaired electrons and 81% of the atoms' spin on one Fe, it has 5 O at 1.75 to 1.91 Å, where V had 4 O at 1.64 to 1.81 Å, and lies 0.7 Å off the site, and 2 O atoms have moved 1.0 to 1.3 Å off their sites, and two O have formed a bond of 1.40 Å. At a charge of +3, with two unpaired electrons and 72% of the atoms' spin on one Fe, it has 5 O at 1.66 to 1.92 Å, where V had 4 O at 1.64 to 1.81 Å, and lies 0.7 Å off the site, and 2 O atoms have moved 1.1 to 1.3 Å off their sites, and two O have formed a bond of 1.39 Å.", "Formation energy, not settled: 0.64 eV with the Fermi level in mid-gap (−1.51 eV at the valence-band top and −3.06 eV at the conduction-band bottom), under the conditions of growth that favour the defect most, with chemical potentials, counted from the elements at 0 K, of −2.57 eV for Fe and −6.70 eV for V, in equilibrium with O₂ gas at 1000 K and 1 bar, solid BiVO₄ from the Materials Project, solid Bi₂₄V₂O₄₁ from the Materials Project and solid Fe₂O₃ from the Materials Project. Where the energy is below zero, the defect would form until it had moved the Fermi level. These energies put the crystal 7 meV per atom above its competing phases of other formulas, which is within the functional's error, so it is taken as level with them, which narrows the chemical potentials' range or fixes them.", "At a charge of +2 the defect can capture an electron from the conduction-band bottom, which frees 2.23 eV. Its luminescence isn't settled, since its levels aren't, so these numbers are only for information. The atoms then move, by 9.1 amu^½ Å in mass-weighted distance, and give 0.20 eV to phonons, so the emission peaks at 2.03 eV. Of that relaxation, 0.19 eV is the correction for the cell's size, mostly for the ions' polarisation beyond it. The motion and its forces are only those within the cell. They relax too little within the cell for the phonons' energy to be told from noise, but by a classical estimate the band is 0.24 eV wide at half its height at 300 K. The two states' parabolas cross 5.2 eV up, which is the classical barrier to capture without light. Any error in HSE06's gap passes into these energies. This capture is at the level (+2/+1), 1.47 eV above the valence-band top and 2.23 eV below the conduction-band bottom. That isn't among the levels above, since the state at a charge of +1 misses being stable by 0.39 eV where it comes nearest. In that state, with four unpaired electrons and 60% of the atoms' spin on one Fe, it has 5 O at 1.72 to 1.89 Å, where V had 4 O at 1.64 to 1.81 Å, and lies 0.7 Å off the site, and 2 O atoms have moved 0.9 to 1.1 Å off their sites.", "At a charge of +3, +2, +1, 0, −1, −2, −3 and −4 at least one starting structure didn't settle, or rearranged the whole cell, and is left out. It didn't settle on every site, so a lower one may have been missed. Where Fe has a partly filled d or f shell, its levels are less sure, since r²SCAN misplaces such a shell.", "These further numbers aren't settled. States at a charge of −1, −3 and −4 aren't counted, since the whole cell rearranged. If they are counted, then by r²SCAN's own states, at +3, +2, +1, 0, −1, −2, −3 and −4, (+2/−1) lies 1.02 eV above the valence-band top, (−1/−2) lies 1.49 eV below the conduction-band bottom, (−2/−3) lies 0.74 eV below the conduction-band bottom and (−3/−4) lies 0.07 eV below the conduction-band bottom. The formation energy in mid-gap is then 0.28 eV, under the conditions of growth that favour the defect most.", "The remaining notes are on the crystal's structure and ground state.", "The crystal's relaxation moved far from the starting structure.", "Such an estimate is often off by about 10 meV per atom. The estimate rests on a structure that a learned potential relaxed, and DFT didn't.", "Another structure of this formula, one from the Materials Project in space group P2_1/c, lies 11 meV per atom below the crystal.", "Without spin–orbit coupling, a wide gap in r²SCAN of an oxide of Bi is typically within about 10% of the measured edge of absorption."]}, "run_times": {"this_property": ["Our DFT code, r²SCAN single point (17 atoms, 36 k-points): 12 s on 4 vCPUs (AMD EPYC).", "Our DFT code, HSE06 single point with band energies (17 atoms, 36 k-points, bands at 4 k-points): 94 s on 16 vCPUs (AMD EPYC).", "Our DFT code, r²SCAN single point with band energies (17 atoms, 90 k-points, bands at 4 k-points): 34 s on 4 vCPUs (AMD EPYC).", "Our DFT code, r²SCAN DFPT Γ-point phonons, permittivity and Born charges with their ground state (17 atoms, 75 k-points, further k-points of its own for the field's response): 86 s on 16 vCPUs (AMD EPYC).", "pydefect, finite-size charge corrections, 48 runs: 2 to 6 s each on 4 vCPUs (AMD EPYC), summing to 2.2 min.", "Its runs, timed or not, include those on the perfect crystal, and any on an element, but not those behind its hull of competing phases."]}}